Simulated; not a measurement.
{"formula": "Y2Au4ZnIn", "space_group": "P4/mmm", "property": "Bader charges", "method": {"name": "r²SCAN, with Bader's analysis of the density", "program": "our DFT code", "known_error": "In our tests on over 100 crystals, our DFT code's and VASP's mean charges of an element differed by 0.01 e in the median, and by about 0.3 e at most, in perchlorates, where our DFT code's match a calculation with all the electrons."}, "notes": ["A Bader charge is not an oxidation state: in a salt it's usually smaller, and in an alloy it also counts how the atoms share the space.", "Our own script averages the atoms' charges, and gives any maximum of the density on a bond between two like atoms of a non-metal or metalloid to those atoms.", "Electrons between the atoms, as in an electride, count as an atom's unless the density has a maximum there.", "The values leave out spin–orbit coupling."], "structure": {"cell": {"a": 4.864, "c": 6.852}, "sites": [["Y", "1a", 0, 0, 0], ["Y", "1d", 0.5, 0.5, 0.5], ["Au", "4i", 0, 0.5, 0.2615], ["Zn", "1b", 0, 0, 0.5], ["In", "1c", 0.5, 0.5, 0]], "relaxed_in": "r²SCAN", "starting_structure": "a calculated one from the Open Quantum Materials Database"}, "values": {"mean_charges_e": {"Y": 1.79, "Au": -1.07, "Zn": 0.34, "In": 0.36}, "mean_basin_volumes_Å3": {"Y": 14.2, "Au": 24.8, "Zn": 14.9, "In": 19.6}}, "ground_state": {"method": "r²SCAN", "program": "our DFT code", "energy_above_hull_meV_per_atom": 41, "magnetic_order": "none"}, "run_times": {"this_property": ["Our DFT code, r²SCAN single point with Bader charges (8 atoms, 490 k-points): 33 s on 4 vCPUs (Intel Xeon)."]}}